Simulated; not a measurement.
{"formula": "MgXe2", "space_group": "P4/nmm", "property": "electric field gradients and quadrupole couplings", "method": {"name": "r²SCAN+rVV10", "program": "dft", "known_error": "In our tests on 74 crystals, 83 quadrupole couplings of various elements lay typically 10% from the measured ones, and within 25% four times in five, though small ones can be far off."}, "notes": ["The gradients are for atoms at rest. Vzz is the tensor's principal value of largest size. A coupling is the size of eQVzz/h, for the isotope's tabulated quadrupole moment Q (Stone, IAEA, INDC(NDS)-0833, 2021). A site's number counts its element's sites in the structure's order.", "Spin–orbit coupling is left out, which can move the gradients at and beside Xe. In our tests it moved some heavy elements' by next to nothing, and Bi's in Bi₂Se₃ by over half."], "caution": "The crystal's structure or ground state is in some doubt; see the notes after the results.", "structure": {"origin_choice": 2, "cell": {"a": 3.944, "c": 18.958}, "sites": [["Mg", "2c", 0.25, 0.25, 0.0339], ["Xe", "2c", 0.25, 0.25, 0.4133], ["Xe", "2c", 0.25, 0.25, 0.7604]], "relaxed_in": "r²SCAN+rVV10", "starting_structure": "a calculated one from the Open Quantum Materials Database"}, "values": {"sites": {"Mg": {"Vzz_1e21_V_per_m2": 1.4, "asymmetry": 0.0, "Vzz_axis": "along c", "isotope": "25Mg", "quadrupole_coupling_size_MHz": 6.73, "highest_NQR_line_MHz": 2.02}, "Xe1": {"Vzz_1e21_V_per_m2": 2.36, "asymmetry": 0.0, "isotope": "131Xe", "quadrupole_coupling_size_MHz": 6.51, "highest_NQR_line_MHz": 3.25}, "Xe2": {"Vzz_1e21_V_per_m2": 2.13, "asymmetry": 0.0, "isotope": "131Xe", "quadrupole_coupling_size_MHz": 5.87, "highest_NQR_line_MHz": 2.93}}}, "ground_state": {"method": "r²SCAN+rVV10", "program": "dft", "energy_above_hull_meV_per_atom": 306, "magnetic_order": "none"}, "notes_on_the_results": {"notes": ["At Xe1 and Xe2, a coarser mesh of k-points may change the gradient by up to a quarter, or by 0.04 × 10²¹ V/m² where it is small.", "The remaining notes are on the crystal's structure and ground state.", "The crystal's relaxation moved far from the starting structure."]}, "run_times": {"this_property": ["r²SCAN+rVV10 single point with electric field gradients (6 atoms, 1,350 k-points): 6 s on 16 vCPUs (AMD EPYC).", "r²SCAN+rVV10 single point with electric field gradients (6 atoms, 676 k-points): 42 s on 4 vCPUs (Intel Xeon).", "Together these used 4.4 vCPU-minutes."]}}